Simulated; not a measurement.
{"formula": "C5H6N2OSe", "space_group": "P2_1/c", "property": "band gap", "method": {"name": "HSE06, without phonons or spin–orbit coupling, but for the values that name the coupling", "program": "dft", "known_error": ""}, "notes": ["HSE06's band edges were sought on its k-mesh, at points where the ground state's bands lie at or near their edges, and where its own levels pointed to a narrower gap. So a place that symmetry doesn't fix is usually taken from those bands, and is only rough.", "Coordinates of k are in the reciprocal axes of the conventional cell."], "structure": {"cell": {"a": 4.256, "b": 14.635, "c": 9.617, "beta": 89.3}, "sites": [["C", "4e", 0.0703, 0.1979, 0.0658], ["C", "4e", 0.1378, 0.6859, 0.5391], ["C", "4e", 0.168, 0.6525, 0.0795], ["C", "4e", 0.1701, 0.2125, 0.6018], ["C", "4e", 0.2501, 0.5948, 0.5847], ["H", "4e", 0.1115, 0.0772, 0.5498], ["H", "4e", 0.1155, 0.5716, 0.6761], ["H", "4e", 0.1605, 0.1407, 0.1242], ["H", "4e", 0.2203, 0.5457, 0.5009], ["H", "4e", 0.4074, 0.7508, 0.1887], ["H", "4e", 0.4957, 0.5974, 0.615], ["O", "4e", 0.3591, 0.192, 0.6937], ["N", "4e", 0.0391, 0.1422, 0.5244], ["N", "4e", 0.2508, 0.7397, 0.1089], ["Se", "4e", 0.33, 0.5552, 0.1738]], "relaxed_in": "r²SCAN+rVV10", "starting_structure": "a measured one from the Crystallography Open Database"}, "values": {"band_gap_eV": 3.21, "gap_type": "indirect", "valence_top_at": "zone-boundary point k = (0.5, 0, 0)", "conduction_bottom_at": "near k = (0.15, 0, 0.35)", "least_direct_gap_eV": 3.4, "least_direct_gap_at": "near k = (0.21, 0, 0.17)", "band_gap_with_spin_orbit_eV": 3.2}, "ground_state": {"method": "r²SCAN+rVV10", "program": "dft", "energy_above_hull_meV_per_atom": 149, "band_gap_eV": 2.53, "magnetic_order": "none"}, "notes_on_the_results": {"notes": ["The gap with spin–orbit coupling is HSE06's, less the 0.01 eV that the coupling takes from the gap in r²SCAN on this structure."]}, "run_times": {"this_property": ["HSE06 single point with band energies (60 atoms, 20 k-points, bands at 8 k-points): 59 s on 32 vCPUs (Intel Xeon).", "r²SCAN single point, 2 runs (60 atoms): 17 s (16 k-points) and 41 s (72 k-points) on 16 vCPUs (Intel Xeon).", "r²SCAN single point with band energies, 3 runs (60 atoms, 16 k-points): from 10 s (bands at 20 k-points) to 41 s (bands at 58 k-points) on 16 vCPUs, summing to 84 s.", "r²SCAN+SOC single point with band energies (60 atoms, 16 k-points, with a search for the band edges over many further k-points): 74 s on 16 vCPUs (Intel Xeon).", "Together these used 89 vCPU-minutes.", "Of these, the runs added for a study of the band edges with spin–orbit coupling (methods run: r²SCAN, r²SCAN+SOC) used 58 vCPU-minutes.", "A calculation may also rest on runs that weren't added for it."]}}